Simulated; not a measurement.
{"formula": "Mg14AlBi", "space_group": "Amm2", "property": "orbital make-up of the electronic states", "method": {"name": "r²SCAN, with Löwdin's projections of the states", "program": "our DFT code", "known_error": "In our tests on 61 crystals, our DFT code and VASP agreed within 0.05 eV on a centre and 1 point on a share nine times in ten, but another choice of orbitals often changes a share by 10 to 60% of itself, and typically moves a centre by 0.1 eV, or by 0.3 for an early metal's d and 0.7 for a metal's p."}, "notes": ["Our DFT code projects the states on free atoms' orbitals, made orthogonal by Löwdin's method, and our own script averages over energy, so counts and shares are approximate.", "A shell's centre is the mean energy of the middle 80% of its filled states, over all its element's atoms, and its marks are the means around their 10% and 90% points. Its count includes its share of the bonds, so a formally empty shell has one too.", "Energies are from the Fermi level, and states are counted down to −17 eV. A shell may have gaps between its marks, so its centre is a mean and needn't be a level. Weight in a distant band can pull a mark far out, and the centre too.", "Densities of states are of both spins, and are converged to about 5%, except beside narrow peaks and in dips. Those at the Fermi level are averaged over about 0.1 eV, so beside a steep edge they take in its tail.", "These states are calculated without spin–orbit coupling, which would split Bi 6p."], "caution": "Some of these results are doubtful; see the notes after them.", "structure": {"cell": {"a": 10.32, "b": 6.408, "c": 10.962}, "sites": [["Mg", "2a", 0, 0, 0], ["Mg", "2a", 0, 0, 0.4991], ["Mg", "4c", 0.245, 0, 0.6699], ["Mg", "4c", 0.2535, 0, 0.167], ["Mg", "4d", 0, 0.2487, 0.2505], ["Mg", "4e", 0.5, 0.2494, 0.7514], ["Mg", "8f", 0.2512, 0.2443, 0.9177], ["Al", "2b", 0.5, 0, 0.0042], ["Bi", "2b", 0.5, 0, 0.5035]], "relaxed_in": "r²SCAN", "starting_structure": "a calculated one from the Alexandria database"}, "values": {"filled_shells": {"Al 3p": {"electrons_per_atom": 3.1, "centre_eV": -2.81, "lower_mark_eV": -6.2, "upper_mark_eV": -0.8}, "Bi 6s": {"electrons_per_atom": 1.9, "centre_eV": -11.47, "lower_mark_eV": -12.0, "upper_mark_eV": -5.3}, "Bi 6p": {"electrons_per_atom": 4.3, "centre_eV": -3.52, "lower_mark_eV": -6.0, "upper_mark_eV": -1.1}}, "states_at_the_fermi_level_per_eV_per_atom": 0.34, "mean_states_per_eV_per_atom_in_ranges_from_the_fermi_level": {"−1.5 to 0 eV": 0.36, "−0.3 to 0 eV": 0.36, "0 to 0.3 eV": 0.4, "0 to 1.5 eV": 0.44}, "shares_at_the_fermi_level_percent": {"Al 3p": 7, "Bi 6p": 4, "Bi 6s": 1, "the rest": 88}, "states_at_the_fermi_level_per_eV_per_atom_of_its_element": {"Al 3p": 0.4, "Bi 6s": 0.03, "Bi 6p": 0.24}}, "ground_state": {"method": "r²SCAN", "program": "our DFT code", "energy_above_hull_meV_per_atom": 60, "magnetic_order": "none"}, "notes_on_the_results": {"notes": ["Within 1.5 eV of the Fermi level the density of states, per eV and atom and averaged over about 0.1 eV, is highest (0.48) at +0.50 eV. Within 1.5 eV of the Fermi level it is lowest (0.33) at −1.10 eV.", "The rest of the states lies in shells that aren't named, such as most elements' outer s, or in no orbital, as between the atoms. At the Fermi level it is so large that the named shells are a poor description. Most metals' empty p shells aren't projected on, so their neighbours' counts and shares take in part of that weight.", "The remaining notes are on the crystal's structure and ground state.", "Another structure of this formula, one from the Materials Project in space group P-6m2, lies 14 meV per atom below the crystal."]}, "run_times": {"this_property": ["Our DFT code, r²SCAN single point with density of states (16 atoms, 196 k-points, 1,008-point k-mesh for the density of states): 69 s on 16 vCPUs (AMD EPYC)."]}}